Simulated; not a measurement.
{"series": "Co adatoms on Ta(110), with a pseudomorphic cap beneath them", "what_changes": "the cap", "about": "These values are gathered from the members' own records, and the series may have further members that aren't given here. A pair of members is compared in the methods that have both. The methods disagree on it if two put it in opposite orders, each by more than any stated margin, and it's otherwise too close to tell if one is within that margin. Signs are counted likewise. A percentage is null where the mean size is within the margin. Agreement between methods doesn't show that they're right.", "quantities": [{"quantity": "barrier for hopping, in the easiest direction, in eV", "methods_and_checks": [{"for": ["none"], "about": "Plane-wave PAW in the DFT code. Sites and paths were searched on a learned potential that was corrected to each member's first method, and were converged in every semilocal one, while any hybrid's values are single points. A barrier for hopping is the highest saddle on the lowest route that was found from the adatom's lowest site to a copy of it, less that site's energy. On flat faces, mostly of metals, r²SCAN+rVV10's barriers have a median error of 26% against 87 measurements, which misses our mark of 20%."}, {"for": ["1 Ti layer", "2 Ti layers", "1 Nb layer", "2 Nb layers", "1 Mo layer", "2 Mo layers", "1 Ru layer", "2 Ru layers", "1 W layer", "2 W layers"], "about": "Plane-wave PAW in the DFT code. Sites and paths were searched on a learned potential that was corrected to each member's first method, and were converged in every semilocal one, while any hybrid's values are single points. A barrier for hopping is the highest saddle on the lowest route that was found from the adatom's lowest site to a copy of it, less that site's energy. On flat faces, mostly of metals, r²SCAN+rVV10's barriers have a median error of 26% against 87 measurements, which misses our mark of 20%. No strained, capped, alloyed or partly covered metal was among them."}], "members": [{"member": "none", "note": "Its own record lists a doubt.", "r²SCAN+rVV10": 0.473, "PBEsol": 0.569, "RPBE": 0.515}, {"member": "1 Ti layer", "note": "Its own record lists a doubt.", "PBEsol": 0.274, "r²SCAN+rVV10": 0.476, "RPBE": 0.331}, {"member": "2 Ti layers", "note": "Its own record lists a doubt.", "PBEsol": 0.302, "r²SCAN+rVV10": 0.303, "RPBE": 0.269}, {"member": "1 Nb layer", "note": "Its own record lists a doubt.", "r²SCAN+rVV10": 0.336, "PBEsol": 0.478, "RPBE": 0.421}, {"member": "2 Nb layers", "note": "Its own record lists a doubt.", "r²SCAN+rVV10": 0.316, "PBEsol": 0.446, "RPBE": 0.377}, {"member": "1 Mo layer", "r²SCAN+rVV10": 0.418, "PBEsol": 0.496, "RPBE": 0.438}, {"member": "2 Mo layers", "r²SCAN+rVV10": 0.422, "PBEsol": 0.466, "RPBE": 0.414}, {"member": "1 Ru layer", "note": "Its own record lists a doubt.", "PBEsol": 0.583, "r²SCAN+rVV10": 0.595, "RPBE": 0.515}, {"member": "2 Ru layers", "note": "Its own record lists a doubt. In PBEsol and r²SCAN+rVV10 its slab has a lower, reconstructed top layer, from which any adsorption energy counts.", "PBEsol": 0.413, "RPBE": 0.307}, {"member": "1 W layer", "r²SCAN+rVV10": 0.566, "PBEsol": 0.616, "RPBE": 0.547}, {"member": "2 W layers", "r²SCAN+rVV10": 0.594, "PBEsol": 0.584, "RPBE": 0.534}], "agreement": {"margin": 0.02, "all methods": {"on_each_member's_sign": {"agree": 11, "disagree": 0}, "on_each_pair's_order": {"agree": 37, "disagree": 8, "too_close_to_tell": 10}}, "RPBE against PBEsol": {"on_each_member's_sign": {"agree": 11, "disagree": 0}, "on_each_pair's_order": {"agree": 46, "disagree": 2, "too_close_to_tell": 7}, "mean_difference": -0.0508, "mean_absolute_difference_as_percent_of_the_mean_size": 12.9, "mean_absolute_difference_in_changes_between_members_as_percent_of_their_mean_size": 29.0}, "r²SCAN+rVV10 against PBEsol": {"on_each_member's_sign": {"agree": 10, "disagree": 0}, "on_each_pair's_order": {"agree": 28, "disagree": 7, "too_close_to_tell": 10}, "mean_difference": -0.0315, "mean_absolute_difference_as_percent_of_the_mean_size": 15.9, "mean_absolute_difference_in_changes_between_members_as_percent_of_their_mean_size": 80.2}}}, {"quantity": "adsorption energy, in eV", "methods_and_checks": ["Plane-wave PAW in the DFT code. Sites and paths were searched on a learned potential that was corrected to each member's first method, and were converged in every semilocal one, while any hybrid's values are single points. An adsorption energy is from the clean slab and the free atom, and is negative where the atom binds. Against 26 measured adsorption energies of metal atoms, nearly all on metals, r²SCAN+rVV10's median error is 26% (0.53 eV; always guessing the measured median gives 15%), and it binds too strongly in 21. That misses our mark of 10%."], "members": [{"member": "none", "note": "Its own record lists a doubt.", "r²SCAN+rVV10": -4.68, "PBEsol": -5.614, "RPBE": -4.39}, {"member": "1 Ti layer", "note": "Its own record lists a doubt.", "PBEsol": -5.515, "r²SCAN+rVV10": -4.284, "RPBE": -4.166}, {"member": "2 Ti layers", "note": "Its own record lists a doubt.", "PBEsol": -5.52, "r²SCAN+rVV10": -4.446, "RPBE": -4.21}, {"member": "1 Cu layer", "note": "Its own record lists a doubt, and the adatom is only metastable on the surface.", "r²SCAN+rVV10": -4.585, "PBEsol": -5.672, "RPBE": -3.917}, {"member": "1 Nb layer", "note": "Its own record lists a doubt.", "r²SCAN+rVV10": -4.094, "PBEsol": -5.118, "RPBE": -3.926}, {"member": "2 Nb layers", "note": "Its own record lists a doubt.", "r²SCAN+rVV10": -4.094, "PBEsol": -5.101, "RPBE": -3.876}, {"member": "1 Mo layer", "r²SCAN+rVV10": -4.037, "PBEsol": -4.95, "RPBE": -3.728}, {"member": "2 Mo layers", "r²SCAN+rVV10": -4.096, "PBEsol": -5.006, "RPBE": -3.763}, {"member": "1 Ru layer", "note": "Its own record lists a doubt.", "PBEsol": -5.569, "r²SCAN+rVV10": -4.399, "RPBE": -3.982}, {"member": "2 Ru layers", "note": "Its own record lists a doubt. In PBEsol and r²SCAN+rVV10 its slab has a lower, reconstructed top layer, from which any adsorption energy counts.", "PBEsol": -5.504, "r²SCAN+rVV10": -4.675, "RPBE": -4.04}, {"member": "1 W layer", "r²SCAN+rVV10": -4.432, "PBEsol": -5.285, "RPBE": -4.074}, {"member": "2 W layers", "r²SCAN+rVV10": -4.467, "PBEsol": -5.31, "RPBE": -4.098}], "agreement": {"margin": 0.02, "all methods": {"on_each_member's_sign": {"agree": 12, "disagree": 0}, "on_each_pair's_order": {"agree": 40, "disagree": 19, "too_close_to_tell": 7}}, "PBEsol against r²SCAN+rVV10": {"on_each_member's_sign": {"agree": 12, "disagree": 0}, "on_each_pair's_order": {"agree": 49, "disagree": 9, "too_close_to_tell": 8}, "mean_difference": -0.99, "mean_absolute_difference_as_percent_of_the_mean_size": 22.7, "mean_absolute_difference_in_changes_between_members_as_percent_of_their_mean_size": 56.5}, "RPBE against r²SCAN+rVV10": {"on_each_member's_sign": {"agree": 12, "disagree": 0}, "on_each_pair's_order": {"agree": 47, "disagree": 13, "too_close_to_tell": 6}, "mean_difference": 0.343, "mean_absolute_difference_as_percent_of_the_mean_size": 7.9, "mean_absolute_difference_in_changes_between_members_as_percent_of_their_mean_size": 69.2}}}, {"quantity": "barrier for exchange with a surface atom, in eV", "methods_and_checks": ["Plane-wave PAW in the DFT code. Sites and paths were searched on a learned potential that was corrected to each member's first method, and were converged in every semilocal one, while any hybrid's values are single points. In an exchange the adatom takes a surface atom's place, and that atom becomes the adatom. On flat faces, mostly of metals, r²SCAN+rVV10's barriers have a median error of 26% against 87 measurements, which misses our mark of 20%. No strained, capped, alloyed or partly covered metal was among them."], "members": [{"member": "1 Ti layer", "note": "Its own record lists a doubt.", "PBEsol": 0.806, "r²SCAN+rVV10": 1.062, "RPBE": 1.086}, {"member": "2 Ti layers", "note": "Its own record lists a doubt.", "PBEsol": 0.576, "r²SCAN+rVV10": 0.782, "RPBE": 0.782}, {"member": "1 Mo layer", "r²SCAN+rVV10": 0.896, "PBEsol": 0.655, "RPBE": 0.774}, {"member": "1 Ru layer", "note": "Its own record lists a doubt.", "PBEsol": 0.634, "r²SCAN+rVV10": 0.582, "RPBE": 0.55}, {"member": "2 Ru layers", "note": "Its own record lists a doubt. In PBEsol and r²SCAN+rVV10 its slab has a lower, reconstructed top layer, from which any adsorption energy counts.", "RPBE": 1.014}], "agreement": {"margin": 0.02, "all methods": {"on_each_member's_sign": {"agree": 4, "disagree": 0}, "on_each_pair's_order": {"agree": 4, "disagree": 1, "too_close_to_tell": 1}}, "PBEsol against RPBE": {"on_each_member's_sign": {"agree": 4, "disagree": 0}, "on_each_pair's_order": {"agree": 4, "disagree": 1, "too_close_to_tell": 1}, "mean_difference": -0.13, "mean_absolute_difference_as_percent_of_the_mean_size": 21.6, "mean_absolute_difference_in_changes_between_members_as_percent_of_their_mean_size": 73.0}, "r²SCAN+rVV10 against RPBE": {"on_each_member's_sign": {"agree": 4, "disagree": 0}, "on_each_pair's_order": {"agree": 5, "disagree": 0, "too_close_to_tell": 1}, "mean_difference": 0.0325, "mean_absolute_difference_as_percent_of_the_mean_size": 5.6, "mean_absolute_difference_in_changes_between_members_as_percent_of_their_mean_size": 29.1}}}]}